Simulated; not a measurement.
{"formula": "TlMgPO4·6H2O", "space_group": "Pmn2_1", "property": "Bader charges", "method": {"name": "r²SCAN+rVV10, with Bader's analysis of the density", "program": "our DFT code", "known_error": "In our tests on over 100 crystals, our DFT code's and VASP's mean charges of an element differed by 0.01 e in the median, and by about 0.3 e at most, in perchlorates, where our DFT code's match a calculation with all the electrons."}, "notes": ["Sites are numbered by element in the order of the structure's list, and are given only where an element's atoms differ by 0.05 e or more.", "A Bader charge is not an oxidation state: in a salt it's usually smaller, and in an alloy it also counts how the atoms share the space.", "Our own script averages the atoms' charges, and gives any maximum of the density on a bond between two like atoms of a non-metal or metalloid to those atoms.", "The values leave out spin–orbit coupling.", "The remaining notes are on the crystal's structure and ground state.", "The gap in r²SCAN+rVV10 is typically 20 to 30% too narrow, by our tests.", "With spin–orbit coupling a gap in r²SCAN+rVV10 is usually too narrow, so it needn't be nearer the real one than the gap without."], "values": {"mean_charges_e": {"Tl": 0.83, "Mg": 1.78, "H": 0.64, "P": 3.86, "O": -1.42}, "charges_of_unlike_sites_e": {"O1": -1.35, "O2": -1.54, "O3": -1.53, "O4": -1.33, "O5": -1.54, "O6": -1.35, "O7": -1.34}, "mean_basin_volumes_Å3": {"Tl": 32.8, "Mg": 4.6, "H": 1.5, "P": 2.8, "O": 17.0}}, "structure": {"cell": {"a": 6.764, "b": 6.088, "c": 11.146}, "sites": [["Tl", "2a", 0, 0.1332, 0.0083], ["Mg", "2a", 0, 0.1143, 0.3539], ["H", "2a", 0, 0.6634, 0.3849], ["H", "2a", 0, 0.7681, 0.5161], ["H", "4b", 0.1184, 0.4936, 0.2344], ["H", "4b", 0.1748, 0.6834, 0.9226], ["H", "4b", 0.1758, 0.8903, 0.706], ["H", "4b", 0.2052, 0.2906, 0.5444], ["H", "4b", 0.2474, 0.1379, 0.7208], ["P", "2a", 0, 0.5111, 0.7211], ["O", "2a", 0, 0.4304, 0.2755], ["O", "2a", 0, 0.5401, 0.8579], ["O", "2a", 0, 0.7398, 0.6596], ["O", "2a", 0, 0.8026, 0.4286], ["O", "4b", 0.1872, 0.3868, 0.6805], ["O", "4b", 0.2103, 0.0168, 0.2322], ["O", "4b", 0.2279, 0.2202, 0.4649]], "relaxed_in": "r²SCAN+rVV10", "starting_structure": "a calculated one from the Materials Project"}, "ground_state": {"method": "r²SCAN+rVV10", "program": "our DFT code", "energy_above_hull_meV_per_atom": 0, "magnetic_order": "none"}, "run_times": {"this_property": ["Our DFT code, r²SCAN+rVV10 single point with Bader charges (50 atoms, 90 k-points): 25 s on 16 vCPUs (AMD EPYC)."]}}